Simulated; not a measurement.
{"formula": "BiCoO(PO4)", "space_group": "P2_1/c", "property": "orbital make-up of the electronic states", "method": {"name": "r²SCAN+U (U = 2.3 eV on Co), with Löwdin's projections of the states", "program": "our DFT code", "known_error": "In our tests on eleven compounds of Cr to Ni, VASP's U, which acts on other orbitals than our DFT code's, gave the d states 1 to 9 points more of the valence edge, in one made the lowest empty state another band's, and moved the d states' centre up by up to 0.4 eV and the anion's p down by up to 0.6 in the five where those were compared, while another choice of orbitals often changes a share by 10 to 60% of itself."}, "notes": ["Our DFT code projects the states on free atoms' orbitals, made orthogonal by Löwdin's method, and our own script averages over energy, so counts and shares are approximate.", "A shell's centre is the mean energy of the middle 80% of its filled states, over all its element's atoms, and its marks are the means around their 10% and 90% points. Its count includes its share of the bonds, so a formally empty shell has one too.", "What a shell has below the lowest energy that is counted, as in the 2s bands of N, O and F, is left out, so its count can be short.", "Energies are from the valence-band top, and states are counted down to −12 eV, or −17 for Bi 6s. A shell may have gaps between its marks, so its centre is a mean and needn't be a level. Weight in a distant band can pull a mark far out, and the centre too.", "The U lowers the filled states of the shell that it acts on and raises the empty ones, so these figures depend on its size.", "The shares of the highest filled and the lowest empty state are means over any states that are degenerate with them. Those within 0.3 eV can differ, since a flatter band nearby can outweigh that state.", "The rest of the states lies in shells that aren't named, such as most elements' outer s, or in no orbital, as between the atoms. Most metals' empty p shells aren't projected on, so their neighbours' counts and shares take in part of that weight.", "These states are calculated without spin–orbit coupling, which would split Bi 6p.", "The remaining notes are on the crystal's structure and ground state.", "In our tests on oxides, the gap in r²SCAN with a U missed measured ones by 0.5 eV on average, and was about as often too wide as too narrow.", "With spin–orbit coupling a gap in r²SCAN+U is usually too narrow, so it needn't be nearer the real one than the gap without.", "r²SCAN+U can choose the wrong magnetic order, or give one to a crystal that really has none."], "caution": "The crystal's structure or ground state is in some doubt; see the notes after the results.", "structure": {"cell": {"a": 5.235, "b": 11.307, "c": 7.555, "beta": 113.29}, "sites": [["Bi", "4e", 0.075, 0.0992, 0.1902], ["Co", "4e", 0.4417, 0.0838, 0.817], ["P", "4e", 0.1892, 0.6513, 0.9765], ["O", "4e", 0.1287, 0.1723, 0.6114], ["O", "4e", 0.2388, 0.0222, 0.9843], ["O", "4e", 0.2706, 0.5821, 0.1666], ["O", "4e", 0.283, 0.5811, 0.8375], ["O", "4e", 0.3184, 0.7238, 0.5105]], "relaxed_in": "r²SCAN+U (U = 2.3 eV on Co)", "starting_structure": "a measured one from the Crystallography Open Database"}, "values": {"filled_shells": {"Bi 6s": {"electrons_per_atom": 1.8, "centre_eV": -8.36, "lower_mark_eV": -10.5, "upper_mark_eV": -1.5}, "Bi 6p": {"electrons_per_atom": 1.3, "centre_eV": -3.97, "lower_mark_eV": -6.8, "upper_mark_eV": -1.2}, "Co 3d": {"electrons_per_atom": 7.2, "centre_eV": -2.26, "lower_mark_eV": -5.0, "upper_mark_eV": -0.2}, "P 3p": {"electrons_per_atom": 1.0, "centre_eV": -5.78, "lower_mark_eV": -6.7, "upper_mark_eV": -3.1}, "O 2p": {"electrons_per_atom": 5.1, "centre_eV": -3.4, "lower_mark_eV": -6.9, "upper_mark_eV": -1.0}}, "shares_within_0.3_eV_of_the_valence_band_top_percent": {"Co 3d": 69, "O 2p": 27, "Bi 6p": 2, "Bi 6s": 1, "the rest": 1}, "shares_within_0.3_eV_of_the_conduction_band_bottom_percent": {"Co 3d": 85, "Bi 6p": 7, "O 2p": 3, "the rest": 3}, "shares_of_the_highest_filled_state_percent": {"Co 3d": 60, "O 2p": 33, "Bi 6p": 3, "Bi 6s": 2, "the rest": 1}, "shares_of_the_lowest_empty_state_percent": {"Co 3d": 71, "Bi 6p": 16, "O 2p": 5, "P 3p": 1, "the rest": 7}}, "ground_state": {"method": "r²SCAN+U", "program": "our DFT code", "energy_above_hull_meV_per_atom": 0, "magnetic_order": "antiferromagnetic"}, "notes_on_the_results": {"notes": ["The remaining notes are on the crystal's structure and ground state.", "The electrons with a U may settle in several states, and this is the lowest that a search found in this cell.", "The ground state's band edges weren't searched for again with spin–orbit coupling, so its gap with that may be too wide."]}, "run_times": {"this_property": ["Our DFT code, r²SCAN+U single point with density of states (64 atoms, 36 k-points, 240-point k-mesh for the density of states, spin-polarised): 7.9 min on 16 vCPUs (AMD EPYC)."]}}